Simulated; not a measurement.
{"formula": "Sr2CoReO6", "space_group": "R-3", "property": "orbital make-up of the electronic states", "method": {"name": "r²SCAN+U (U = 2.3 eV on Co), with Löwdin's projections of the states", "program": "our DFT code", "known_error": "In our tests on eleven compounds of Cr to Ni, VASP's U, which acts on other orbitals than our DFT code's, gave the d states 1 to 9 points more of the valence edge, in one made the lowest empty state another band's, and moved the d states' centre up by up to 0.4 eV and the anion's p down by up to 0.6 in the five where those were compared, while another choice of orbitals often changes a share by 10 to 60% of itself."}, "notes": ["Our DFT code projects the states on free atoms' orbitals, made orthogonal by Löwdin's method, and our own script averages over energy, so counts and shares are approximate.", "A shell's centre is the mean energy of the middle 80% of its filled states, over all its element's atoms, and its marks are the means around their 10% and 90% points. Its count includes its share of the bonds, so a formally empty shell has one too.", "What a shell has below the lowest energy that is counted, as in the 2s bands of N, O and F, is left out, so its count can be short.", "Energies are from the Fermi level, and states are counted down to −12 eV. A shell may have gaps between its marks, so its centre is a mean and needn't be a level. Weight in a distant band can pull a mark far out, and the centre too.", "The U lowers the filled states of the shell that it acts on and raises the empty ones, so these figures depend on its size.", "Densities of states are of both spins, and are converged to about 5%, except beside narrow peaks and in dips. Those at the Fermi level are averaged over about 0.1 eV, so beside a steep edge they take in its tail.", "The rest of the states lies in shells that aren't named, such as most elements' outer s, or in no orbital, as between the atoms. Most metals' empty p shells aren't projected on, so their neighbours' counts and shares take in part of that weight.", "The empty d shell of Sr is projected on for the shares, and not for the counts.", "The d shell of Sr is wide enough to take in part of the neighbours' states, so its weight at the Fermi level can be too high.", "These states are calculated without spin–orbit coupling, which would split Re 5d.", "The remaining notes are on the crystal's structure and ground state.", "The magnetic orders were compared without spin–orbit coupling, which is strong on Re, and can change which is lowest.", "r²SCAN+U can choose the wrong magnetic order, or give one to a crystal that really has none.", "With a U, an order of the d orbitals can distort a crystal far more than it really does."], "caution": "The crystal's structure or ground state is in some doubt; see the notes after the results.", "values": {"filled_shells": {"Co 3d": {"electrons_per_atom": 7.2, "centre_eV": -4.18, "lower_mark_eV": -7.1, "upper_mark_eV": -1.9}, "Re 5d": {"electrons_per_atom": 4.1, "centre_eV": -6.53, "lower_mark_eV": -8.0, "upper_mark_eV": -1.3}, "O 2p": {"electrons_per_atom": 5.1, "centre_eV": -4.79, "lower_mark_eV": -7.5, "upper_mark_eV": -2.8}}, "states_at_the_fermi_level_per_eV_per_atom": 0.11, "mean_states_per_eV_per_atom_in_ranges_from_the_fermi_level": {"−1.5 to 0 eV": 0.067, "−0.3 to 0 eV": 0.24, "0 to 0.3 eV": 0.28, "0 to 1.5 eV": 0.33}, "shares_at_the_fermi_level_percent": {"Re 5d": 54, "O 2p": 34, "Sr 4d": 5, "Co 3d": 3, "the rest": 4}, "states_at_the_fermi_level_per_eV_per_atom_of_its_element": {"Sr 4d": 0.027, "Co 3d": 0.036, "Re 5d": 0.58, "O 2p": 0.06}}, "structure": {"cell": {"a": 5.625, "c": 13.525}, "sites": [["Sr", "6c", 0, 0, 0.2504], ["Co", "3a", 0, 0, 0], ["Re", "3b", 0, 0, 0.5], ["O", "18f", 0.0135, 0.4615, 0.2465]], "relaxed_in": "r²SCAN+U (U = 2.3 eV on Co)", "starting_structure": "a measured one from the Crystallography Open Database"}, "ground_state": {"method": "r²SCAN+U", "program": "our DFT code", "energy_above_hull_meV_per_atom": 0, "magnetic_order": "ferrimagnetic"}, "notes_on_the_results": {"notes": ["Within 1.5 eV of the Fermi level the density of states, per eV and atom and averaged over about 0.1 eV, is highest (0.60) at +0.55 eV. It stays above half of that from +0.18 to +0.88 eV. Unaveraged, it is under 0.002, as in a gap or a very light band, from about −1.63 to −0.87 eV.", "The remaining notes are on the crystal's structure and ground state.", "The crystal's relaxation began in space group I4/m with 10 atoms in the primitive cell, and didn't keep that symmetry.", "The lowest calculated mixture of competing phases rests on the fitted energy of Co, with which that metal's compounds are usually off by 0.1 eV for each of its atoms, and seldom by over 0.3. Alloys and other metal-rich compounds of Co are left out in r²SCAN+U, and one of them might lower the mixture.", "The electrons with a U may settle in several states, and this is the lowest that a search found in this cell.", "The crystal comes out as a metal with its U, which suits insulators: a U favours moments, and an order of charges or orbitals that would open a gap can be missed.", "Spin–orbit coupling takes the ground state's density of states at the Fermi level from 0.11 to 0.15 per eV per atom."]}, "run_times": {"this_property": ["Our DFT code, r²SCAN+U single point with density of states, 2 runs (10 atoms, 8×8×8 k-mesh, 14×14×14 k-mesh for the density of states, spin-polarised): 2.8 to 2.9 min each on 16 vCPUs (AMD EPYC).", "Of these, the runs added for the analysis of the shells (methods run: r²SCAN+U) used 46 vCPU-minutes.", "Of these, the runs added for the analysis of the Fermi level (methods run: r²SCAN+U) used 45 vCPU-minutes.", "A calculation may also rest on runs that weren't added for it."]}}